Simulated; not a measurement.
{"formula": "Ta2Al", "space_group": "P4_2/mnm", "property": "relaxed structure and ground state", "method": {"name": "AM05", "program": "VASP 6.6.1", "in_general": "The crystal is relaxed with density functional theory in VASP, a plane-wave PAW code, using AM05, a GGA functional, with spin. DFT starts from a learned potential's guess (PET-MAD or PET-OMat) where that lies near the starting structure, and from the starting structure too where the guess goes far. A few collinear magnetic orders are tried wherever a moment survives, and the relaxation keeps the starting symmetry unless such an order lowers it. All this is at 0 K, for perfectly ordered crystals, without zero-point energy, spin–orbit coupling, a Hubbard U or long-range dispersion forces. VASP gives the energies, forces and stresses, and our own optimiser moves the atoms and the cell, with the stress corrected for the finite cutoff."}, "structure": {"cell": {"a": 9.841, "c": 5.156}, "sites": [["Ta", "4f", 0.3975, 0.3975, 0], ["Ta", "8i", 0.1291, 0.4644, 0], ["Ta", "8j", 0.1816, 0.1816, 0.2519], ["Al", "2a", 0, 0, 0], ["Al", "8i", 0.0663, 0.7375, 0]], "relaxed_in": "AM05", "starting_structure": "a calculated one from the Materials Project", "before_relaxation": {"space_group": "P4_2/mnm", "cell": {"a": 9.905, "c": 5.195}, "sites": [["Ta", "4f", 0.398, 0.398, 0], ["Ta", "8i", 0.1292, 0.4642, 0], ["Ta", "8j", 0.1814, 0.1814, 0.2518], ["Al", "2a", 0, 0, 0], ["Al", "8i", 0.0664, 0.7376, 0]]}}, "values": {"volume_Å3_per_atom": 16.65, "density_g_per_cm3": 12.93, "formation_energy_eV_per_atom": -0.25, "band_gap_eV": 0.0, "magnetic_order": "none"}, "notes_on_the_results": {"notes": ["Relaxed Ta₂Al: space group P4_2/mnm, 30 atoms in the primitive cell, 16.65 Å³ per atom, 12.93 g/cm³", "Neighbours: Ta1 has 9 Ta at 2.72 to 3.27 Å and 6 Al (2 at 2.95 and 4 at 3.04 Å). Ta2 has 10 Ta (2 at 2.64 to 2.72 and 8 at 3.11 to 3.18 Å) and 4 Al (2 at 2.76 and 2 at 2.81 Å). Ta3 has 9 Ta (2 at 2.56 to 2.60 and 7 at 3.11 to 3.27 Å) and 5 Al (3 at 2.84 and 2 at 2.88 Å). Al1 has 4 Al at 2.66 Å and 8 Ta (4 at 2.84 and 4 at 2.95 Å) [icosahedron]. Al2 has 2 Al at 2.66 and 2.73 Å and 10 Ta at 2.76 to 3.04 Å [icosahedron].", "Formation energy: −0.250 eV per atom, from bcc Ta (space group Im-3m) and fcc Al (space group Fm-3m).", "Magnetism: no moments. No lower state came from starting with parallel spins.", "Band gap (AM05): none, so it is a metal. The density of states at the Fermi level, averaged over about 0.1 eV, is 0.56 per eV per atom."]}, "run_times": {"this_calculation": ["The learned potential PET-MAD, first guess at the structure, which DFT may not use (30 atoms): 12 s on 4 vCPUs (Intel Xeon).", "VASP, AM05 single point, 4 runs (30 atoms): from 1.8 min (12 k-points, spin-polarised, light settings) to 5.0 min (54 k-points, spin-polarised, light settings) on 32 vCPUs, summing to 14 min.", "The learned potential PET-OMat, finite-difference Hessian to precondition DFT's relaxation (30 atoms): 15 s on 4 vCPUs (AMD EPYC).", "VASP, AM05 relaxation (30 atoms, 54 k-points, 4 steps): 9.0 min on 32 vCPUs (Intel Xeon).", "VASP, AM05 single point with band energies (30 atoms, 90 k-points, bands at 54 k-points): 6.2 min on 32 vCPUs (AMD EPYC).", "Together these used 16 vCPU-hours."]}}